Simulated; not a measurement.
{"material": "ZnO with Al on 4.17% of the cation sites and compensating vacancies on 2.08% of the cation sites, stress-free", "series": ["ZnO with 2 X on cation sites and 1 cation vacancy, in a cell of 48 formula units, stress-free: the element X changes", "ZnO with 2n Al on cation sites and n cation vacancies, in a cell of 48 formula units, stress-free: the number n changes"], "method": "Plane-wave PAW DFT in our DFT code, with static nuclei, in a neutral periodic cell of 48 formula units, Zn45Al2O48. Structures were searched with the learned potential PET-MAD, which also proposed the steps, and relaxed on r²SCAN+rVV10's forces at the k-point (¼, ¼, ¼). Values in r²SCAN, PBEsol and LDA are each relaxed again in that functional, on its own lattice, and HSE06's are single points on the r²SCAN+rVV10 structures. Energies, gaps and charges are taken on four k-points that include Γ, after a search for lower electronic states, which also tries spin in the main method, and in the others if the gap is narrow. A gap is between the last filled and the first empty level there, a defect's included. The smooth cutoff is centred at 570 eV, or 510 eV in HSE06. The cell's size and c/a are free, and it keeps its hexagonal or cubic shape. The cations are in one fixed quasi-random arrangement. Coordinations are Hoppe's effective ones, with their weighted bond lengths. PET-MAD tried each compensating vacancy or guest anion on each site in turn, separately in each stress-free phase. The layered structure is the wurtzite's own cell, relaxed with each column's mean buckling held at zero, so it needn't be a minimum. Rock salt and zinc blende have a quasi-random arrangement of their own. Two cells' levels are lined up by the mean electrostatic potential at their O atoms. There is no vibrational, surface or interface energy.", "known_errors": ["The checks against measurements give mean differences, for r²SCAN+rVV10 unless another method is named. Our marks were set beforehand. A value's is in brackets, and changes between compositions or stresses have to be within 50% of their size, with 80% going the right way.", "The lattice constant a, against AlScN and GaScN films: 0.8% off on 13 values (mark 1%); the changes are 31% off; 9 of 9 go the right way. This met our marks.", "The ratio c/a, against AlScN, AlBN, GaScN and ZnMgO films: 0.9% off on 20 values (mark 1.5%); the changes are 33% off; 12 of 12 go the right way. This met our marks.", "The HSE06 gap, against AlScN, AlBN, AlYN and ZnMgO films: 12% off on 13 values (mark 10%); the changes are 39% off; 7 of 8 go the right way. This missed our marks.", "The dopant's share past which rock salt is lower than wurtzite, against where it first appears in films: 33% off on 4 values (mark 25%). This missed our marks. It's 49% against 35 to 40% in AlScN, 37% against 58% in ZnMgO, and 19% against 30% in AlCrN.", "Other dopants weren't checked, nor the effects of vacancies or strain.", "VASP's r²SCAN+rVV10 differs by 1% on 7 energies (of 339 meV per formula unit on average).", "In undoped crystals, on 33 energies (of 350 meV per formula unit on average), the differences from the RPA are 3% for r²SCAN+rVV10, 5% for r²SCAN, 9% for PBEsol, 6% for LDA and 4% for HSE06.", "A doped cell's stress-free phases are searched twice, the second time harder. So a lower form may remain.", "Another quasi-random arrangement of the dopants changed 36 energies between phases by 5% on average, and 27 meV per formula unit at most."], "energy_over_the_wurtzite_phase_meV_per_formula_unit": {"layered hexagonal (held flat)": {"r²SCAN+rVV10": 93.3, "r²SCAN": 104.4, "PBEsol": 104.9, "LDA": 105.5, "HSE06": 115.7, "methods_agree_on_the_sign": "yes"}, "rock salt": {"r²SCAN+rVV10": 124.8, "r²SCAN": 177.2, "PBEsol": 189.0, "LDA": 178.3, "HSE06": 230.5, "methods_agree_on_the_sign": "yes"}, "zinc blende": {"r²SCAN+rVV10": 18.4, "r²SCAN": 18.8, "PBEsol": 14.7, "LDA": 14.0, "HSE06": 23.5, "methods_agree_on_the_sign": "yes"}}, "lowest_of_these": {"r²SCAN+rVV10": "wurtzite", "r²SCAN": "wurtzite", "PBEsol": "wurtzite", "LDA": "wurtzite", "HSE06": "wurtzite"}, "changes": {"from": "ZnO, stress-free", "the layered hexagonal (held flat) phase's energy over the wurtzite phase's, in meV per formula unit": {"r²SCAN+rVV10": -14.3, "r²SCAN": -14.4, "PBEsol": -16.8, "LDA": -18.9, "HSE06": -15.5, "methods_agree_on_the_sign": "yes"}, "the rock salt phase's energy over the wurtzite phase's, in meV per formula unit": {"r²SCAN+rVV10": -26.9, "r²SCAN": -28.7, "PBEsol": -35.2, "LDA": -38.4, "HSE06": -32.9, "methods_agree_on_the_sign": "yes"}, "the zinc blende phase's energy over the wurtzite phase's, in meV per formula unit": {"r²SCAN+rVV10": 1.0, "r²SCAN": 0.8, "PBEsol": 0.7, "LDA": 0.8, "HSE06": 0.6, "methods_agree_on_the_sign": "too close to tell"}, "the wurtzite phase's gap, in eV": {"r²SCAN+rVV10": -0.19, "r²SCAN": -0.21, "PBEsol": -0.19, "LDA": -0.19, "HSE06": -0.27, "methods_agree_on_the_sign": "yes"}, "the wurtzite phase's last filled and first empty levels, in eV": {"HSE06": [0.35, 0.08]}}, "phases": {"wurtzite": {"search": "PET-MAD relaxed 91 starts, of which 91 kept this phase, and r²SCAN+rVV10 refined 15.", "r²SCAN+rVV10": {"a_A": 3.218, "c_A": 5.18, "c_over_a": 1.61, "mean_u": 0.3803, "least_and_most_buckling_of_a_column_A": [0.45, 0.74], "volume_per_cation_site_A3": 23.22, "by_element": {"Zn": {"coordination": 4.0, "bond_A": 1.965, "bader_charge_e": 1.29}, "Al": {"coordination": 4.0, "bond_A": 1.779, "bader_charge_e": 2.56}, "O": {"coordination": 3.9, "bond_A": 1.952, "bader_charge_e": -1.32}}}, "r²SCAN": {"a_A": 3.228, "c_A": 5.196}, "PBEsol": {"a_A": 3.222, "c_A": 5.197}, "LDA": {"a_A": 3.181, "c_A": 5.137}, "gap_eV": {"r²SCAN+rVV10": 1.02, "r²SCAN": 1.05, "PBEsol": 0.53, "LDA": 0.62, "HSE06": 2.3}, "lowest_sites_found": [{"what": "cation vacancy", "bonded_sites": ["O", "O", "O", "O"], "nearest_dopant_A": 3.2}]}, "layered hexagonal (held flat)": {"r²SCAN+rVV10": {"a_A": 3.404, "c_A": 4.425, "c_over_a": 1.3, "mean_u": 0.5, "least_and_most_buckling_of_a_column_A": [0.0, 0.0], "volume_per_cation_site_A3": 22.2, "by_element": {"Zn": {"coordination": 4.4, "bond_A": 2.02, "bader_charge_e": 1.31}, "Al": {"coordination": 4.5, "bond_A": 1.851, "bader_charge_e": 2.58}, "O": {"coordination": 4.3, "bond_A": 2.008, "bader_charge_e": -1.34}}}, "r²SCAN": {"a_A": 3.409, "c_A": 4.453}, "PBEsol": {"a_A": 3.402, "c_A": 4.467}, "LDA": {"a_A": 3.363, "c_A": 4.404}, "gap_eV": {"r²SCAN+rVV10": 1.39, "r²SCAN": 1.44, "PBEsol": 0.91, "LDA": 1.02, "HSE06": 2.71}, "last_filled_and_first_empty_levels'_shifts_from_the_wurtzite_phase_eV": {"HSE06": [-0.37, 0.04]}}, "rock salt": {"search": "PET-MAD relaxed 91 starts, of which 91 kept this phase, and r²SCAN+rVV10 refined 11.", "r²SCAN+rVV10": {"a_A": 4.242, "volume_per_cation_site_A3": 19.08, "by_element": {"Zn": {"coordination": 5.9, "bond_A": 2.121, "bader_charge_e": 1.34}, "Al": {"coordination": 5.9, "bond_A": 1.941, "bader_charge_e": 2.58}, "O": {"coordination": 5.7, "bond_A": 2.11, "bader_charge_e": -1.36}}}, "r²SCAN": {"a_A": 4.255}, "PBEsol": {"a_A": 4.253}, "LDA": {"a_A": 4.202}, "gap_eV": {"r²SCAN+rVV10": 1.65, "r²SCAN": 1.63, "PBEsol": 0.94, "LDA": 1.18, "HSE06": 2.87}, "last_filled_and_first_empty_levels'_shifts_from_the_wurtzite_phase_eV": {"HSE06": [-0.3, 0.27]}, "lowest_sites_found": [{"what": "cation vacancy", "bonded_sites": ["O", "O", "O", "O", "O", "O"], "nearest_dopant_A": 4.2}]}, "zinc blende": {"search": "PET-MAD relaxed 91 starts, of which 91 kept this phase, and r²SCAN+rVV10 refined 5.", "r²SCAN+rVV10": {"a_A": 4.528, "volume_per_cation_site_A3": 23.21, "by_element": {"Zn": {"coordination": 4.0, "bond_A": 1.964, "bader_charge_e": 1.28}, "Al": {"coordination": 4.0, "bond_A": 1.778, "bader_charge_e": 2.56}, "O": {"coordination": 3.9, "bond_A": 1.951, "bader_charge_e": -1.31}}}, "r²SCAN": {"a_A": 4.542}, "PBEsol": {"a_A": 4.537}, "LDA": {"a_A": 4.481}, "gap_eV": {"r²SCAN+rVV10": 1.05, "r²SCAN": 1.09, "PBEsol": 0.57, "LDA": 0.67, "HSE06": 2.3}, "last_filled_and_first_empty_levels'_shifts_from_the_wurtzite_phase_eV": {"HSE06": [-0.12, -0.12]}, "lowest_sites_found": [{"what": "cation vacancy", "bonded_sites": ["O", "O", "O", "O"], "nearest_dopant_A": 3.2}]}}, "r²SCAN+rVV10_structure_of_the_wurtzite_phase": {"cell_A": [[9.653, 0.0, 0.0], [0.0, 11.146, 0.0], [0.0, 0.0, 10.36]], "fractional_positions": {"Zn": "0.0000 0.9983 0.0033; 0.1685 0.2477 0.0033; 0.9989 0.1628 0.2469; 0.1674 0.4158 0.2504; 0.9981 0.9997 0.4987; 0.1656 0.2482 0.4994; 0.9992 0.1663 0.7520; 0.1670 0.4158 0.7514; 0.0010 0.4990 0.0004; 0.1677 0.7523 0.0003; 0.0005 0.6666 0.2502; 0.1736 0.9181 0.2497; 0.0023 0.5006 0.5020; 0.1683 0.7511 0.5008; 0.0001 0.6680 0.7521; 0.1655 0.9180 0.7506; 0.3381 0.9980 0.0062; 0.5001 0.2490 0.0008; 0.3379 0.1621 0.2481; 0.4992 0.4199 0.2492; 0.5004 0.2496 0.4991; 0.3331 0.1675 0.7506; 0.5005 0.4168 0.7518; 0.3332 0.5019 0.0006; 0.5007 0.7559 0.0059; 0.3362 0.6705 0.2477; 0.3330 0.5011 0.5015; 0.4983 0.7544 0.4915; 0.3353 0.6678 0.7513; 0.5001 0.9163 0.7405; 0.6619 0.9984 0.0025; 0.8315 0.2480 0.0008; 0.6646 0.1619 0.2476; 0.8366 0.4153 0.2517; 0.6631 0.9997 0.4921; 0.8337 0.2502 0.4995; 0.6669 0.1661 0.7485; 0.8331 0.4173 0.7513; 0.6668 0.5016 0.0014; 0.8322 0.7506 0.9999; 0.8254 0.9160 0.2482; 0.6657 0.4998 0.4999; 0.8325 0.7492 0.5003; 0.6647 0.6676 0.7516; 0.8315 0.9172 0.7498", "Al": "0.3343 0.0001 0.5001; 0.6657 0.6653 0.2487", "O": "0.9994 0.9937 0.1936; 0.1674 0.2491 0.1936; 0.9997 0.1657 0.4383; 0.1678 0.4148 0.4414; 0.9992 0.0001 0.6884; 0.1658 0.2495 0.6892; 0.0002 0.1657 0.9419; 0.1675 0.4153 0.9412; 0.0008 0.5007 0.1907; 0.1655 0.7503 0.1916; 0.0011 0.6685 0.4404; 0.1803 0.9243 0.4474; 0.0005 0.5010 0.6918; 0.1671 0.7509 0.6902; 0.9999 0.6672 0.9428; 0.1677 0.9180 0.9380; 0.3273 0.0035 0.1881; 0.5006 0.2544 0.1916; 0.3332 0.1530 0.4463; 0.4990 0.4166 0.4396; 0.3287 0.0027 0.6745; 0.4992 0.2507 0.6886; 0.3343 0.1658 0.9380; 0.5012 0.4176 0.9423; 0.3319 0.5006 0.1904; 0.5139 0.7264 0.1892; 0.3323 0.6666 0.4385; 0.4860 0.9240 0.4637; 0.3335 0.5003 0.6914; 0.5007 0.7478 0.6836; 0.3346 0.6688 0.9410; 0.4986 0.9159 0.9298; 0.6749 0.0039 0.1845; 0.8335 0.2519 0.1906; 0.6668 0.1685 0.4390; 0.8342 0.4190 0.4415; 0.6679 0.0009 0.6859; 0.8340 0.2512 0.6897; 0.6655 0.1668 0.9375; 0.8323 0.4170 0.9419; 0.6713 0.5112 0.1972; 0.8197 0.7397 0.1954; 0.6659 0.6669 0.4227; 0.8330 0.9146 0.4395; 0.6665 0.5011 0.6884; 0.8324 0.7489 0.6885; 0.6663 0.6671 0.9402; 0.8336 0.9154 0.9393"}}, "run_times": ["one phase's search with PET-MAD, and its r²SCAN+rVV10 relaxations in our DFT code, 6 runs (95 atoms): 253 to 681 s each on 8 vCPUs (AMD EPYC, AMD EPYC 9755, Intel Xeon, Intel Xeon 6975P-C).", "one route's r²SCAN+rVV10 relaxations and elastic bands in our DFT code, with starts and steps from PET-MAD (95 atoms): 615 s on 8 vCPUs (AMD EPYC 9755).", "r²SCAN+rVV10 single points in our DFT code, with a search for lower electronic states and Bader charges (95 atoms): 665 s on 8 vCPUs (AMD EPYC 9755).", "the phases, bands and saddle relaxed again in r²SCAN, in our DFT code, with steps from PET-MAD (95 atoms): 558 s on 8 vCPUs (AMD EPYC 9755).", "r²SCAN single points in our DFT code, with a search for lower electronic states (95 atoms): 174 s on 8 vCPUs (AMD EPYC 9755).", "the phases, bands and saddle relaxed again in PBEsol, in our DFT code, with steps from PET-MAD (95 atoms): 461 s on 8 vCPUs (AMD EPYC 9755).", "PBEsol single points in our DFT code, with a search for lower electronic states (95 atoms): 279 s on 8 vCPUs (AMD EPYC 9755).", "the phases, bands and saddle relaxed again in LDA, in our DFT code, with steps from PET-MAD (95 atoms): 396 s on 8 vCPUs (AMD EPYC 9755).", "LDA single points in our DFT code, with a search for lower electronic states (95 atoms): 336 s on 8 vCPUs (AMD EPYC 9755).", "HSE06 single points in our DFT code, with a search for lower electronic states (95 atoms): 39 s on one H100."]}